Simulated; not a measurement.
{"formula": "B4PoO8", "space_group": "C2/c", "property": "effective masses", "method": {"name": "r²SCAN without spin–orbit coupling or phonons, as the bare bands' conductivity masses, averaged over each edge's carriers at 300 K", "program": "The DFT code and BoltzTraP2 26.3.1"}, "notes": ["A carrier's mass is the harmonic mean over directions.", "The distance to the next band is the least at one k-point, among the states within 0.1 eV of the edge.", "Spin–orbit coupling on its heavy atoms can change the masses markedly.", "Coordinates of k are in the reciprocal axes of the conventional cell.", "The remaining notes are on the crystal's structure and ground state.", "Nearly all the compounds of Po from which the hull is built are copies of like elements' compounds, so a missing competing phase is likelier than usual.", "Without spin–orbit coupling, the gap in r²SCAN of a compound of Pb, Bi or Po can be far wider than the real one, as it is in PbTe and Bi₂Te₃.", "With spin–orbit coupling a gap in r²SCAN is usually too narrow, so it needn't be nearer the real one than the gap without."], "caution": "Some of these results are doubtful; see the notes after them.", "structure": {"cell": {"a": 15.864, "b": 4.24, "c": 7.359, "beta": 114.6}, "sites": [["B", "8f", 0.1406, 0.1828, 0.4933], ["B", "8f", 0.1956, 0.3036, 0.202], ["Po", "4e", 0, 0.5974, 0.25], ["O", "8f", 0.0506, 0.2717, 0.487], ["O", "8f", 0.1325, 0.3068, 0.3006], ["O", "8f", 0.1564, 0.1484, 0.0127], ["O", "8f", 0.2161, 0.3546, 0.667]], "relaxed_in": "r²SCAN", "starting_structure": "a guess, made by putting other elements into another crystal's structure, with its cell estimated from like compounds, by learned potentials and a fit to DFT's volumes"}, "values": {"electron_mass_mₑ": 2.9, "electron_masses_by_direction_mₑ": {"along c": 1.2, "along b": 6.0, "normal to the bc plane": 19}, "electron_density_of_states_mass_mₑ": 6.6, "effective_density_of_conduction_states_at_300_K_per_cm3": 4.2e+20, "conduction_bottom_at": "zone-boundary point k = (0.5, 0.5, −0.5)", "distance_to_the_next_conduction_band_eV": 0.0, "hole_mass_mₑ": 3.3, "hole_masses_by_direction_mₑ": {"at 15° from the normal to the ab plane": 1.7, "at 15° from a": 4.3, "along b": 13}, "hole_density_of_states_mass_mₑ": 4.2, "effective_density_of_valence_states_at_300_K_per_cm3": 2.1e+20, "valence_top_at": "zone-boundary point k = (1, 0, 0)", "distance_to_the_next_valence_band_eV": 0.16}, "ground_state": {"method": "r²SCAN", "program": "dft", "energy_above_hull_meV_per_atom": 0, "magnetic_order": "none"}, "notes_on_the_results": {"on_the_method": {"known_error": "We have no test on bands as narrow as its holes', whose masses depend strongly on the functional, and whose real carriers often hop as small polarons."}}, "run_times": {"this_property": ["r²SCAN single point with band energies, 5 runs (26 atoms, 48 k-points): from 8 s (bands at 72 k-points) to 43 s (bands at 320 k-points) on 16 vCPUs, summing to 2.0 min.", "BoltzTraP2, band interpolation and Boltzmann transport (26 atoms, 6 bands, 598 irreducible k-points): 7 s on 4 vCPUs (AMD EPYC).", "Together these used 33 vCPU-minutes."]}}